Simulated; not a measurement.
{"formula": "BaTeS3", "space_group": "Pnma", "property": "point defect", "of": {"defect": "S vacancy", "site": ["S", "8d", 0.1232, 0.514, 0.8416]}, "method": {"name": "r²SCAN+rVV10 supercell at one k-point, searched from several starting structures in PBEsol, corrected for its size, and set against HSE06's band edges", "program": "VASP 6.6.1, with our DFT code for the band edges and the permittivity, and pydefect 0.10.1 for the correction", "known_error": "Seven anion vacancies' levels were 0.6 eV from measured ones on average; formation energies were 0.5 eV off for Schottky and Frenkel pairs, nearly all in halides, and a like calculation of neutral oxygen vacancies was 0.8 eV off."}, "notes": ["The remaining notes are on the crystal's structure and ground state.", "The gap in r²SCAN+rVV10 is typically 20 to 30% too narrow, by our tests."], "caution": "Some of these results are doubtful; see the notes after them.", "structure": {"cell": {"a": 7.435, "b": 6.912, "c": 10.981}, "sites": [["Ba", "4c", 0.245, 0.25, 0.0869], ["Te", "4c", 0.4767, 0.25, 0.7552], ["S", "4c", 0.1309, 0.25, 0.5556], ["S", "8d", 0.1232, 0.514, 0.8416]], "relaxed_in": "r²SCAN+rVV10", "starting_structure": "a calculated one from the Materials Project"}, "values": {"host_band_gap_eV": 2.68, "stable_charges": [2, 1, 0], "further_charges_may_be_stable": true, "transition_levels": [{"charges": "+2/+1", "above_valence_band_eV": 0.79, "below_conduction_band_eV": 1.89}, {"charges": "+1/0", "above_valence_band_eV": 0.85, "below_conduction_band_eV": 1.83}], "formation_energy_with_fermi_level_at_valence_band_top_eV": {"+2": -0.9, "+1": -0.11, "0": 0.74}, "formation_energy_with_fermi_level_in_mid_gap_eV": 0.74, "growth_for_these_energies": {"favours_the_defect": "most", "chemical_potentials_from_elements_at_0_K_eV": {"S": -0.28}, "in_equilibrium_with": ["elemental Te", "solid BaS from the Materials Project"]}, "opposite_growth": {"chemical_potentials_from_elements_at_0_K_eV": {"S": 0.0}, "in_equilibrium_with": ["elemental S"], "adds_to_formation_energy_eV": 0.28}, "unpaired_electrons": {"+2": 0, "+1": 1, "0": 0}, "capture_of_a_carrier": {"charge_before": 1, "captures": "electron", "zero_phonon_line_eV": 1.83, "relaxation_energy_eV": 0.41, "mean_phonon_energy_meV": 25, "huang_rhys_factor": 16.7, "classical_barrier_to_nonradiative_capture_eV": 1.21, "emission_peak_if_radiative_eV": 1.41, "emission_width_at_300_K_eV": 0.36}}, "ground_state": {"method": "r²SCAN+rVV10", "program": "our DFT code", "energy_above_hull_meV_per_atom": 0, "magnetic_order": "none"}, "notes_on_the_results": {"notes": ["Charges from +2 to 0 were calculated, in a supercell of 60 atoms whose images lie 10.2 Å apart. There, at one mean-value k-point, away from Γ, VASP relaxed six defect structures with PBEsol, and then, with r²SCAN+rVV10, the best at each charge that the defect held. A relaxation stops, often at its first step in the second functional, once it is predicted to gain under 4 meV more in the first or 8 meV in the second, and that gain is counted. One that runs out of steps may have up to 50 meV left. The size correction (after Kumagai and Oba) uses a static permittivity of 11.0 to 17.4 by axis. Of two sites it is on the one that is lowest at a charge of +2, by 0.08 eV in PBEsol. Its other charges were started only there, and on another site its levels may differ.", "Aligned by the mean electrostatic potential, HSE06's valence-band top lies 0.33 eV below r²SCAN+rVV10's, and its conduction-band bottom 0.25 eV above r²SCAN+rVV10's, whose gap is 2.11 eV with the supercell's settings. These values leave out spin–orbit coupling, which narrows the ground state's gap by 0.03 eV. Unless it is said below, a deep level stays put while those edges move, so its depth changes by that edge's shift.", "At a charge of +2, its nearest Te (at first 2.38 Å away) moves about 0.15 Å outwards. At a charge of +1, with one unpaired electron and 50% of the atoms' spin on one Te, its nearest Te (at first 2.38 Å away) moves about 0.2 Å inwards. At a charge of 0, its nearest Te (at first 2.38 Å away) moves about 0.3 Å inwards.", "At a charge of +1 the defect can capture an electron from the conduction-band bottom, which frees 1.83 eV. The atoms then move, by 4.4 amu^½ Å in mass-weighted distance, and give 0.41 eV to phonons, so the emission peaks at 1.41 eV. Of that relaxation, 0.14 eV is the correction for the cell's size, mostly for the ions' polarisation beyond it. The motion and its forces are only those within the cell. By the forces that set off that motion, the phonons' mean energy is 25 meV, and so the Huang–Rhys factor is 17. That makes the band 0.24 eV wide at half its height in the cold, and 0.36 eV at 300 K. The two states' parabolas cross 1.2 eV up, which is the classical barrier to capture without light. Any error in HSE06's gap passes into these energies. Stiff modes rule the phonons' mean energy, so the Huang–Rhys factor is a lower bound. The electron is taken from its band's edge, though by this method it first traps itself in this crystal, by 0.16 eV, which would lower the zero-phonon line by as much. In our tests in GaN, this method's emission peaks were 0.15 to 0.9 eV too low.", "No run was made at a negative charge, since the search stops where PBEsol shows no level of the defect's own for more electrons, so such a state isn't ruled out.", "A separate search, for the crystal's doping limits, found this defect lower, with a formation energy at the valence-band top of 4.90 eV at a charge of −2, though perhaps on another site. So a stable charge or a level may be missing or wrong here.", "With the Fermi level less than 0.45 eV above the valence-band top its energy is below zero, so it would form until it had pushed the Fermi level back.", "The charge +1 is stable by only 0.03 eV, which is within this method's error, so it may not be stable at all. HSE06 often makes so wide a gap too narrow, by a few tenths of an eV or, in the widest, by over 2 eV, so levels may lie further from one edge or both than is given, and one just inside the true gap may be missed. The edges' error also passes into the formation energies of charged states, and of those with a shallow or localised carrier."]}, "run_times": {"this_property": ["Our DFT code, r²SCAN single point, 2 runs (20 atoms): 11 s (24 k-points) and 19 s (72 k-points) on 4 vCPUs (AMD EPYC).", "Our DFT code, r²SCAN single point with band energies, 2 runs (20 atoms, 24 k-points): 7 s (bands at 16 k-points) and 10 s (bands at 44 k-points) on 16 vCPUs (AMD EPYC).", "Our DFT code, r²SCAN single point with band energies (20 atoms, 24 k-points, bands at 14 k-points): 16 s on 4 vCPUs (AMD EPYC).", "Our DFT code, HSE06 single point with band energies (20 atoms, 24 k-points, bands at 3 k-points): 2.4 min on 32 vCPUs (AMD EPYC).", "Our DFT code, r²SCAN single point with band energies (20 atoms, 54 k-points, bands at 4 k-points): 27 s on 4 vCPUs (AMD EPYC).", "Our DFT code, r²SCAN DFPT Γ-point phonons, permittivity and Born charges with their ground state (20 atoms, 36 k-points, 75-point k-mesh for the density and further k-points of its own for the field's response): 2.1 min on 16 vCPUs (AMD EPYC).", "Our DFT code, r²SCAN DFPT Γ-point phonons with their ground state (20 atoms, 96 k-points): 2.2 min on 16 vCPUs (AMD EPYC).", "pydefect, finite-size charge corrections, 8 runs: 2 to 4 s each on 4 vCPUs (AMD EPYC), summing to 24 s.", "Its runs, timed or not, include those on the perfect crystal, and any on an element, but not those behind its hull of competing phases."]}}